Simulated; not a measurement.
{"formula": "MgIn3Sn", "space_group": "P2_1/c", "property": "plasma frequency and Fermi velocity", "method": {"name": "r²SCAN", "program": "The DFT code and BoltzTraP2 26.3.1", "known_error": "In our tests on 28 metals, its plasma frequencies missed the measured ones by 13% in the median and were mostly too high, most of all in the magnets Fe and FeSn, at 1.7 and 2.6 times the measured."}, "notes": ["BoltzTraP2 interpolated the bands from 12988 irreducible k-points. The sums over the Fermi surface are at 300 K, without spin–orbit coupling. The plasma frequency is Drude's, unscreened. All electrons are taken to have one mean free path λ, which isn't calculated. Correlations that make electrons heavier are left out.", "The remaining notes are on the crystal's structure and ground state.", "r²SCAN puts grey tin, the reference for Sn, about 0.1 eV per atom too far below white tin, the metal (against the real difference in Mehl et al., arXiv:2010.07168). So a metal's formation energy can be about 0.1 eV too high for each Sn atom, as our fit to measured intermetallics also finds, with a wide scatter. That changes its energy above the hull only where elemental Sn is a competing phase."], "caution": "The crystal's structure or ground state is in some doubt; see the notes after the results.", "values": {"plasma_frequency_eV": 4.92, "rms_fermi_velocity_1e5_m_per_s": 7.76, "resistivity_times_mean_free_path_1e-16_ohm_m2": 17.0, "lowest_plasma_frequency_eV": 4.45, "highest_plasma_frequency_eV": 5.61, "resistivity_times_mean_free_path_along_best_axis_1e-16_ohm_m2": 13.8, "resistivity_times_mean_free_path_along_worst_axis_1e-16_ohm_m2": 19.8}, "structure": {"cell": {"a": 7.348, "b": 8.809, "c": 10.713, "beta": 132.28}, "sites": [["Mg", "4e", 0.265, 0.1431, 0.1946], ["In", "4e", 0.0457, 0.1453, 0.8185], ["In", "4e", 0.2242, 0.5481, 0.185], ["In", "4e", 0.4741, 0.1441, 0.5694], ["Sn", "4e", 0.2808, 0.6594, 0.5344]], "relaxed_in": "r²SCAN", "starting_structure": "a calculated one from the Alexandria database"}, "ground_state": {"method": "r²SCAN", "program": "dft", "energy_above_hull_meV_per_atom": 78, "magnetic_order": "none"}, "notes_on_the_results": {"notes": ["The plasma frequency is 5.61 eV at 17° from the normal to the ab plane, 4.64 along b and 4.45 at 17° from a, with a root mean square of 4.92. On their own k-mesh, these sums have 0.40 states per eV and atom at the Fermi level.", "The resistivity times λ is 13.8 × 10⁻¹⁶ Ω m² at 16° from the normal to the ab plane, 18.8 along b and 19.8 at 16° from a, with a harmonic mean of 17.0.", "The remaining notes are on the crystal's structure and ground state.", "The crystal's relaxation moved far from the starting structure."]}, "run_times": {"this_property": ["r²SCAN single point with band energies, 26 runs (20 atoms, 90 k-points): from 33 s (bands at 52 k-points) to 5.7 min (bands at 1,443 k-points) on 16 vCPUs, summing to 77 min.", "BoltzTraP2, band interpolation and Boltzmann transport, 5 runs (20 atoms): from 4 s (9 bands, 52 irreducible k-points) to 30 s (11 bands, 2,303 irreducible k-points) on 4 vCPUs (AMD EPYC), summing to 57 s.", "BoltzTraP2, band interpolation and Boltzmann transport, 2 runs (20 atoms): 99 s (10 bands, 6,336 irreducible k-points) and 8.2 min (11 bands, 12,988 irreducible k-points) on 32 vCPUs (Intel Xeon).", "Together these used 26 vCPU-hours."]}}